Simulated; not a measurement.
{"material": "amorphous Mo₇₄Al₂₆", "family": "amorphous metals", "design": {"base": "Mo", "second": "Al", "second_percent": 26, "third": null, "third_percent": 0, "fourth": null, "fourth_percent": 0}, "nominal_atomic_percent": {"Al": 26.0, "Mo": 74.0}, "method": "One cell of this glass, which learned potentials quenched from the melt and DFT then relaxed. One cell's values scatter about the glass's. So fast a quench leaves more disorder than a real glass has, and the composition may really crystallise or unmix. VASP then calculated the cells in r²SCAN at one k-point, without spin. A cell counts as relaxed if no force is over 0.15 eV/Å. For the moduli, our DFT code relaxed the atoms of this cell further, to a tolerance of 0.01 eV/Å, in r²SCAN at one k-point, at VASP's volume and with spin treated as in VASP. No atom moved by more than 0.02 Å. Our DFT code then relaxed the atoms again under each of six strains, at ±1%. A cell gives no moduli if an atom then moves by over 0.15 Å. One k-point is coarse for a metal, so a finer mesh could move the moduli either way. The moduli are Voigt's averages, an upper bound. Neighbours are counted within the mean of their solid-angle shells, and their means are over the atoms. The mean bond length averages each kind of bond's median. The formation energy is from the elements' crystals and molecules, whose runs had their own cutoff and k-meshes, with no correction.", "check_against_measurements": {"summary": "Against measurements on amorphous metals, this method's mean error, and its root-mean-square error in a change, were: density 3% high and 9% (31 cases); Young's modulus 9% low and 17% (58 cases, and 2 with no value). Over amorphous materials of all sorts, they were 1% high and 2% for 50 bond lengths, and 1% high and 13% for 53 coordination numbers. No formation energy or thermal conductivity was compared. Magnetisations were compared almost only for alloys rich in Fe, Co and Ni. The spins start parallel, so a dilute alloy can keep a moment here and really be no ferromagnet, as Co₄₅Y₅₅ did, with 0.12 T. Moduli for which DFT relaxed the atoms under strain, as here, weren't compared with measurements. In those that were, a learned potential proposed how the atoms shift, which relaxes them less fully, and so gives stiffer values. So this record's method is probably further below measured moduli, on average, than that comparison shows.", "properties": {"density": {"bar": "missed, with an error in a change of 9%, against a bar of 5.5% and 80% for predicting no change", "least_change_taken_as_resolved": "10%"}, "Young's modulus": {"bar": "unchecked", "least_change_taken_as_resolved": "22%"}}}, "atoms_in_the_cell": {"Al": 26, "Mo": 74}, "density_g_per_cm3": 8.197, "youngs_modulus_gpa": 137.857, "mean_coordination": 12.52, "mean_bond_length_angstrom": 2.846, "formation_energy_ev_per_atom": 0.134, "bulk_modulus_gpa": 197.992, "shear_modulus_gpa": 49.805, "failures": [], "structure_from_the_learned_potential": {"cubic_cell_side_angstrom": 11.647, "positions_angstrom": {"Al": [[6.407, 2.485, 9.555], [10.728, 4.578, 9.303], [3.635, 7.009, 9.751], [10.241, 1.183, 10.498], [5.255, 2.131, 4.707], [9.591, 1.77, 6.104], [8.503, 9.114, 8.606], [7.216, 6.259, 6.056], [6.217, 10.118, 3.938], [10.21, 6.364, 3.96], [4.79, 10.073, 1.094], [0.148, 11.587, 6.361], [3.863, 1.224, 1.135], [5.093, 6.52, 2.326], [7.31, 3.121, 2.707], [9.415, 4.731, 1.723], [8.109, 7.511, 10.972], [8.66, 10.474, 3.088], [6.714, 8.921, 6.378], [0.218, 8.265, 0.509], [4.497, 0.678, 8.569], [0.098, 6.965, 6.041], [2.533, 10.549, 7.778], [0.565, 2.457, 5.409], [1.44, 9.116, 5.671], [0.245, 11.135, 11.569]], "Mo": [[1.256, 5.776, 10.492], [2.608, 0.223, 10.52], [7.58, 5.722, 3.425], [6.531, 0.493, 2.02], [5.693, 0.374, 11.032], [2.995, 4.562, 8.868], [2.912, 3.924, 5.729], [2.163, 10.155, 1.321], [1.91, 7.592, 7.96], [6.176, 10.408, 8.416], [8.248, 4.472, 10.587], [5.42, 7.532, 11.517], [9.529, 7.958, 1.804], [3.012, 0.94, 5.783], [0.091, 3.293, 2.612], [1.442, 11.158, 3.971], [4.328, 8.494, 7.419], [3.985, 11.559, 3.334], [8.145, 2.18, 0.052], [10.637, 9.239, 4.554], [5.529, 5.017, 9.879], [7.864, 0.231, 9.74], [8.63, 10.936, 0.539], [8.84, 2.826, 8.546], [4.006, 9.628, 10.098], [6.95, 5.499, 0.896], [4.556, 5.918, 7.234], [4.798, 3.034, 7.384], [4.656, 3.694, 2.496], [11.283, 2.304, 7.993], [10.262, 6.259, 11.304], [5.261, 7.48, 4.69], [9.676, 3.484, 4.083], [11.028, 7.123, 8.811], [8.05, 8.124, 4.279], [5.224, 4.844, 4.786], [7.027, 8.552, 1.856], [9.582, 1.411, 1.946], [7.783, 1.029, 4.309], [10.626, 0.532, 3.984], [11.09, 10.263, 2.154], [10.973, 3.48, 0.092], [3.868, 2.576, 10.297], [2.741, 5.604, 2.988], [3.887, 9.867, 5.298], [3.475, 8.654, 3.114], [2.15, 1.87, 7.884], [6.857, 4.476, 7.812], [5.799, 3.114, 0.371], [0.981, 2.737, 10.102], [0.943, 4.725, 7.439], [0.943, 7.865, 3.265], [0.571, 5.788, 1.498], [0.425, 11.562, 9.08], [2.824, 7.693, 0.71], [9.331, 7.731, 6.505], [3.816, 5.301, 0.244], [9.661, 11.602, 8.089], [7.131, 1.401, 7.214], [11.166, 9.338, 7.613], [10.117, 9.683, 10.526], [2.252, 3.377, 0.72], [6.27, 7.514, 8.886], [5.522, 11.508, 6.157], [10.048, 4.753, 6.525], [8.691, 10.655, 5.877], [6.78, 9.674, 10.91], [1.468, 9.146, 10.032], [1.217, 1.014, 1.835], [8.634, 6.147, 8.561], [0.8, 4.944, 4.442], [7.561, 3.466, 5.553], [2.588, 2.415, 3.493], [2.736, 6.737, 5.445]]}}, "structure_relaxed_by_dft": {"cubic_cell_side_angstrom": 11.648, "positions_angstrom": {"Al": [[6.387, 2.406, 9.505], [10.654, 4.453, 9.395], [3.56, 6.978, 9.814], [10.255, 1.155, 10.385], [5.179, 2.125, 4.678], [9.475, 1.944, 6.035], [8.356, 9.176, 8.532], [7.219, 6.24, 6.025], [6.212, 10.164, 3.922], [10.075, 6.39, 4.144], [4.783, 10.009, 1.245], [0.285, 11.601, 6.377], [3.986, 1.388, 1.308], [5.093, 6.649, 2.322], [7.693, 3.13, 2.242], [9.602, 5.079, 1.844], [8.264, 7.811, 11.049], [8.661, 10.471, 3.102], [6.598, 8.898, 6.448], [0.137, 8.346, 0.456], [4.429, 0.718, 8.51], [0.037, 6.982, 6.039], [2.56, 10.557, 7.811], [0.566, 2.401, 5.294], [1.504, 9.078, 5.678], [0.157, 11.161, 11.59]], "Mo": [[1.254, 5.579, 10.583], [2.577, 0.257, 10.684], [7.479, 5.634, 3.401], [6.643, 0.382, 1.836], [5.45, 0.36, 10.955], [2.985, 4.541, 8.861], [2.804, 3.871, 5.864], [2.137, 10.142, 1.261], [1.773, 7.44, 7.977], [6.064, 10.454, 8.427], [8.195, 4.267, 10.695], [5.452, 7.571, 11.493], [9.567, 7.953, 1.968], [3.042, 0.932, 5.814], [0.253, 3.296, 2.573], [1.481, 11.182, 3.991], [4.085, 8.45, 7.531], [3.922, 11.498, 3.366], [8.057, 1.788, 11.584], [10.597, 9.273, 4.68], [5.589, 5.012, 9.859], [7.912, 0.143, 9.612], [9.101, 10.509, 0.522], [8.823, 2.79, 8.573], [4.042, 9.624, 10.286], [7.097, 5.69, 0.851], [4.591, 5.981, 7.296], [4.838, 3.069, 7.384], [5.086, 3.843, 2.576], [11.262, 2.32, 7.909], [10.248, 6.24, 11.263], [5.217, 7.514, 4.72], [9.749, 3.464, 3.962], [11.03, 6.968, 8.796], [7.957, 8.136, 4.295], [5.008, 4.904, 4.925], [7.107, 8.653, 1.86], [9.664, 1.184, 1.882], [7.744, 1.102, 4.168], [10.582, 0.505, 4.067], [11.174, 10.271, 2.269], [10.868, 3.4, 0.22], [3.86, 2.602, 10.28], [2.779, 5.463, 2.979], [3.952, 9.896, 5.409], [3.313, 8.601, 3.227], [2.163, 1.912, 7.925], [6.917, 4.441, 7.774], [5.816, 3.134, 0.3], [0.934, 2.704, 10.147], [0.851, 4.736, 7.476], [0.842, 7.855, 3.268], [0.628, 5.829, 1.42], [0.539, 11.598, 9.062], [2.792, 7.672, 0.747], [9.275, 7.709, 6.597], [3.933, 5.281, 0.306], [9.706, 0.006, 7.894], [7.146, 1.456, 7.156], [11.12, 9.268, 7.578], [10.275, 9.788, 10.082], [2.268, 3.371, 0.702], [6.24, 7.563, 9.042], [5.59, 11.602, 6.12], [10.022, 4.751, 6.525], [8.523, 10.708, 5.838], [6.74, 9.855, 10.99], [1.511, 9.143, 9.972], [1.273, 1.003, 1.816], [8.578, 6.133, 8.693], [0.775, 5.003, 4.47], [7.389, 3.59, 5.158], [2.745, 2.597, 3.546], [2.654, 6.657, 5.443]]}}, "run_times": ["tight r²SCAN relaxation in our DFT code, 4 runs (100 atoms): 24 to 64 s each on 16 vCPUs (AMD EPYC).", "r²SCAN relaxations in our DFT code at a strain of each sign, 24 runs (100 atoms): 50 to 221 s each on 16 vCPUs (AMD EPYC, Intel Xeon)."]}